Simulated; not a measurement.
{"formula": "AgO", "space_group": "I4_1/a", "property": "refractive index and optical absorption", "method": {"name": "r²SCAN by independent particles, moved to HSE06's gap, without excitons, local fields, phonons or spin–orbit coupling", "program": "dft", "known_error": "In our tests on 54 crystals with direct gaps over 1.2 eV, it missed the refractive index measured below the gap by 3% on average, while Abbe numbers were about a quarter too high, and absorption near the edge was often only half the measured."}, "notes": ["The onsets share the error of HSE06's gap. In our one test on a compound with trivalent Cu, Ag or Au, the mixed-valent AgO, HSE06's gap was a few tenths of an eV narrower than the measured one, though it often overstates other metals' gaps between d levels.", "Coordinates of k are in the reciprocal axes of the conventional cell."], "caution": "Some of these results are doubtful; see the notes after them.", "structure": {"origin_choice": 2, "cell": {"a": 6.829, "c": 9.225}, "sites": [["Ag", "8c", 0, 0, 0], ["Ag", "8d", 0, 0, 0.5], ["O", "16f", 0.0836, 0.009, 0.2112]], "relaxed_in": "r²SCAN", "starting_structure": "a measured one from the Crystallography Open Database"}, "values": {"refractive_index_at_long_wavelengths": 3.7, "electronic_permittivity": 13.7, "refractive_index_at_589_nm": 3.47, "refractive_index_at_589_nm_by_polarisation": {"across c": 3.46, "along c": 3.5}, "birefringence_at_long_wavelengths": 1.012, "birefringence_at_589_nm": 0.038, "abbe_number": null, "onset_of_direct_absorption_at_1_per_μm_eV": 1.13, "onset_above_band_gap_eV": 0.19, "onset_of_direct_absorption_at_10_per_μm_eV": 1.18, "direct_absorption_at_589_nm_per_μm": 38, "efficiency_of_an_ideal_solar_cell_0.5_μm_thick_by_direct_absorption_percent": 25.8}, "ground_state": {"method": "r²SCAN", "program": "dft", "energy_above_hull_meV_per_atom": 0, "magnetic_order": "none"}, "notes_on_the_results": {"notes": ["Every transition is moved up by 0.66 eV, which makes the least direct gap 1.13 eV, as in HSE06. The band gap in HSE06 is 0.94 eV, and without phonons nothing is absorbed between the two.", "The transition across r²SCAN's least direct gap, at a point near k = (0, 0, 0.5), is weak: its Kane energy 2|p|²/m is 0.38 eV, as a mean over polarisations (0.00 across c and 1.1 along c). No transition at that point up to 3.0 eV higher has a mean Kane energy of 1 eV. But absorption is strong just above that gap, so the transition across the least direct gap doesn't describe the edge.", "The polarisations' onsets lie close together: their spread, from where one reaches 1 per μm to where all do, is 0.04 eV.", "Up to 8 eV, the mean ε₂, smoothed, has peaks of 16 at 1.8 eV, 16 at 2.7 eV, 4.0 at 5.4 eV and 3.8 at 6.6 eV.", "Light of 589 nm lies above the direct gap, so the index there is the real part of a complex one, which we haven't tested and which can change fast with the wavelength. The mean index doesn't rise from 656 nm to 486, where it is 3.82 and 3.58, so it has no Abbe number.", "Sunlight (AM1.5G) offers 51.5 mA/cm² above the band gap of 0.94 eV, of which a film 500 nm thick on a mirror, with no reflection at its front, absorbs 43.4 by direct transitions. With only the radiative loss of a perfect absorber with that gap, a film's efficiency would be 25.8%. That is as uncertain as the absorption near the edge.", "The shift exceeds the gap that it corrects, so the strength of the absorption near the edge is uncertain.", "In hindsight, the test on AgO probably shows no error of HSE06's.", "The remaining notes are on the crystal's structure and ground state.", "In r²SCAN, a gap as narrow as this crystal's is often half the real one, or less."]}, "run_times": {"this_property": ["HSE06 single point with band energies (16 atoms, 4×4×4 k-mesh, bands at 1 k-point): 30 s on 16 vCPUs (AMD EPYC).", "HSE06 single point (16 atoms, 4×4×4 k-mesh): 38 s on 16 vCPUs (AMD EPYC).", "r²SCAN single point with independent-particle optics, 2 runs (16 atoms, 144 k-points): 18 s (1 k-point for the optics, 19 empty bands) and 9.2 min (48 empty bands) on 4 vCPUs (AMD EPYC).", "Together these used 56 vCPU-minutes."]}}